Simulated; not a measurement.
{"formula": "Cs4HfS4", "space_group": "I-42m", "property": "Bader charges", "method": {"name": "r²SCAN+rVV10, with Bader's analysis of the density", "program": "our DFT code", "known_error": "In our tests on over 100 crystals, our DFT code's and VASP's mean charges of an element differed by 0.01 e in the median, and by about 0.3 e at most, in perchlorates, where our DFT code's match a calculation with all the electrons."}, "notes": ["A Bader charge is not an oxidation state: in a salt it's usually smaller, and in an alloy it also counts how the atoms share the space.", "Our own script averages the atoms' charges, and gives any maximum of the density on a bond between two like atoms of a non-metal or metalloid to those atoms.", "The values leave out spin–orbit coupling.", "The remaining notes are on the crystal's structure and ground state.", "The gap in r²SCAN+rVV10 is typically 20 to 30% too narrow, by our tests."], "values": {"mean_charges_e": {"Cs": 0.8, "Hf": 2.06, "S": -1.31}, "mean_basin_volumes_Å3": {"Cs": 39.7, "Hf": 13.9, "S": 40.8}}, "structure": {"cell": {"a": 7.013, "c": 13.825}, "sites": [["Cs", "8i", 0.1923, 0.1923, 0.3545], ["Hf", "2a", 0, 0, 0], ["S", "8i", 0.1953, 0.1953, 0.1014]], "relaxed_in": "r²SCAN+rVV10", "starting_structure": "a calculated one from the Alexandria database"}, "ground_state": {"method": "r²SCAN+rVV10", "program": "our DFT code", "energy_above_hull_meV_per_atom": 48, "magnetic_order": "none"}, "notes_on_the_results": {"notes": ["The remaining notes are on the crystal's structure and ground state.", "The crystal lies 48 meV per atom above another structure of this formula, one built by analogy with a form of Cs₄HfO₄, in space group P2_1/c."]}, "run_times": {"this_property": ["Our DFT code, r²SCAN+rVV10 single point with Bader charges (9 atoms, 147 k-points): 28 s on 4 vCPUs (AMD EPYC)."]}}